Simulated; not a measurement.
{"formula": "In2Sn", "space_group": "R-3m", "property": "orbital make-up of the electronic states", "method": {"name": "r²SCAN, with Löwdin's projections of the states", "program": "our DFT code", "known_error": "In our tests on 61 crystals, our DFT code and VASP agreed within 0.05 eV on a centre and 1 point on a share nine times in ten, but another choice of orbitals often changes a share by 10 to 60% of itself, and typically moves a centre by 0.1 eV, or by 0.3 for an early metal's d and 0.7 for a metal's p."}, "notes": ["Our DFT code projects the states on free atoms' orbitals, made orthogonal by Löwdin's method, and our own script averages over energy, so counts and shares are approximate.", "A shell's centre is the mean energy of the middle 80% of its filled states, over all its element's atoms, and its marks are the means around their 10% and 90% points. Its count includes its share of the bonds, so a formally empty shell has one too.", "Energies are from the Fermi level, and states are counted down to −17 eV. A shell may have gaps between its marks, so its centre is a mean and needn't be a level. Weight in a distant band can pull a mark far out, and the centre too.", "Densities of states are of both spins, and are converged to about 5%, except beside narrow peaks and in dips. Those at the Fermi level are averaged over about 0.1 eV, so beside a steep edge they take in its tail.", "The rest of the states lies in shells that aren't named, such as most elements' outer s, or in no orbital, as between the atoms.", "These states are calculated without spin–orbit coupling, which would split In 5p and Sn 5p.", "The remaining notes are on the crystal's structure and ground state.", "r²SCAN puts grey tin, the reference for Sn, about 0.1 eV per atom too far below white tin, the metal (against the real difference in Mehl et al., arXiv:2010.07168). So a metal's formation energy can be about 0.1 eV too high for each Sn atom, as our fit to measured intermetallics also finds, with a wide scatter. That changes its energy above the hull only where elemental Sn is a competing phase."], "values": {"filled_shells": {"In 5s": {"electrons_per_atom": 1.3, "centre_eV": -4.81, "lower_mark_eV": -8.6, "upper_mark_eV": -1.3}, "In 5p": {"electrons_per_atom": 1.7, "centre_eV": -3.49, "lower_mark_eV": -8.5, "upper_mark_eV": -0.5}, "Sn 5s": {"electrons_per_atom": 1.4, "centre_eV": -6.75, "lower_mark_eV": -9.4, "upper_mark_eV": -2.4}, "Sn 5p": {"electrons_per_atom": 2.5, "centre_eV": -2.7, "lower_mark_eV": -6.7, "upper_mark_eV": -0.5}}, "states_at_the_fermi_level_per_eV_per_atom": 0.39, "mean_states_per_eV_per_atom_in_ranges_from_the_fermi_level": {"−1.5 to 0 eV": 0.52, "−0.3 to 0 eV": 0.45, "0 to 0.3 eV": 0.4, "0 to 1.5 eV": 0.42}, "shares_at_the_fermi_level_percent": {"In 5p": 50, "Sn 5p": 29, "In 5s": 14, "Sn 5s": 4, "the rest": 2}, "states_at_the_fermi_level_per_eV_per_atom_of_its_element": {"In 5s": 0.085, "In 5p": 0.29, "Sn 5s": 0.053, "Sn 5p": 0.34}}, "structure": {"cell": {"a": 5.542, "c": 9.165}, "sites": [["In", "6c", 0, 0, 0.3271], ["Sn", "3a", 0, 0, 0]], "relaxed_in": "r²SCAN", "starting_structure": "a calculated one from the Alexandria database"}, "ground_state": {"method": "r²SCAN", "program": "our DFT code", "energy_above_hull_meV_per_atom": 43, "magnetic_order": "none"}, "notes_on_the_results": {"notes": ["Within 1.5 eV of the Fermi level the density of states, per eV and atom and averaged over about 0.1 eV, is highest (0.61) at −0.80 eV. Within 1.5 eV of the Fermi level it is lowest (0.37) at +0.05 eV.", "The remaining notes are on the crystal's structure and ground state.", "The crystal's relaxation began in space group C2/m with 3 atoms in the primitive cell, and ended within 0.03 Å of the higher symmetry of space group R-3m."]}, "run_times": {"this_property": ["Our DFT code, r²SCAN single point with density of states (3 atoms, 576 k-points, 16×16×16 k-mesh for the density of states): 28 s on 16 vCPUs (Intel Xeon)."]}}